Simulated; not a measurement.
{"formula": "Nb4Al2C", "space_group": "Fd-3m", "property": "optical response and colour of a metal", "method": {"name": "r²SCAN", "program": "dft", "known_error": "In our tests on 21 metals, its reflectance near 633 nm missed the measured one by 4 percentage points in the median, but by 19 to 28 in copper, TiN and AuAl₂, and in an earlier test by 38 in VN."}, "notes": ["The spectrum is that of independent particles, without local fields or spin–orbit coupling. The free electrons' damping isn't calculated, but taken as 0.1 eV. The transitions between bands are smeared by 0.1 eV, and their lifetimes, which would smooth peaks and dips, are left out.", "A reflectance is a flat surface's at normal incidence, and the colour is that of its mirror reflection in daylight. They and ε are means over polarisations. The film is free-standing and has that mean ε, and the sunlight is AM1.5G. The sphere is far smaller than the wavelength, and a value for a range is a mean over photon energy.", "The lowest plasmon is taken as the first energy at which ε₁ rises through zero with an ε₂ under 2, or under 5 if that zero is sharp. The strongest peak of energy loss can lie far higher. Over 8 eV ε₁ often grazes zero, so the plasmon can be many eV wide, and another zero could have counted. Its energy hasn't been tested against measurement."], "values": {"unscreened_plasma_energy_of_free_electrons_eV": 2.28, "lowest_plasmon_eV": 18.88, "interband_onset_eV": null, "reflectance_percent": {"450 nm": 52, "550 nm": 54, "633 nm": 57, "650 nm": 57}, "permittivity_at_633_nm": {"ε1": -0.98, "ε2": 23}, "interband_ε2": {"0.5 eV": 67, "0.75 eV": 67, "1 eV": 44, "1.25 eV": 39, "1.5 eV": 34, "2 eV": 22, "3 eV": 15, "5 eV": 12}, "plasmonic_quality_−ε1/ε2_at_633_nm": 0.04, "colour_CIELAB": {"L*": 79, "a*": 1, "b*": 2, "C*": 2}, "sunlight_absorbed_by_an_opaque_piece_percent": 41, "daylight_through_a_10_nm_film_percent": 21, "absorption_of_a_small_sphere_in_water_um2_per_um3": {"400 to 700 nm": 14, "700 to 1350 nm": 4.1}, "mean_interband_ε2_from_800_to_2500_nm": 50}, "structure": {"origin_choice": 2, "cell": {"a": 11.98}, "sites": [["Nb", "16c", 0, 0, 0], ["Nb", "48f", 0.4329, 0.125, 0.125], ["Al", "32e", 0.2157, 0.2157, 0.2157], ["C", "16d", 0.5, 0.5, 0.5]], "relaxed_in": "r²SCAN", "starting_structure": "a calculated one from the Alexandria database"}, "ground_state": {"method": "r²SCAN", "program": "dft", "energy_above_hull_meV_per_atom": 67, "magnetic_order": "none"}, "notes_on_the_results": {"notes": ["The mean ε₁ first rises through zero at 0.32 eV, but with an ε₂ of 92 that is too damped to count as a plasmon. The lowest zero that is sharp, or has little loss, is the plasmon at 18.88 eV.", "The mean ε₂ of the transitions between bands is already over 1 at 0.3 eV, the lowest energy that is looked at, so no onset is given. A clear window, in which it stays under 1 just above the plasmon, is looked for only where the plasmon lies under 5 eV.", "The absorption of a small sphere of it in water has no strong, clear peak between 0.5 and 5 eV, but rises to 41 μm² per μm³ by 5 eV. The sphere's plasmon needs ε₁ near −3.5 and a small ε₂."]}, "run_times": {"this_property": ["r²SCAN single point with independent-particle optics (28 atoms, 5×5×5 k-mesh, 335 bands, k·p interpolation between the k-points): 2.6 min on 4 vCPUs (AMD EPYC)."]}}